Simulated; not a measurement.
{"formula": "C24H16Cd2N18", "space_group": "P-1", "property": "Bader charges", "method": {"name": "r²SCAN+rVV10, with Bader's analysis of the density", "program": "our DFT code", "known_error": "In our tests on over 100 crystals, our DFT code's and VASP's mean charges of an element differed by 0.01 e in the median, and by about 0.3 e at most, in perchlorates, where our DFT code's match a calculation with all the electrons."}, "notes": ["Sites are numbered by element in the order of the structure's list, and are given only where an element's atoms differ by 0.05 e or more.", "A Bader charge is not an oxidation state: in a salt it's usually smaller, and in an alloy it also counts how the atoms share the space.", "Our own script averages the atoms' charges, and gives any maximum of the density on a bond between two like atoms of a non-metal or metalloid to those atoms.", "The remaining notes are on the crystal's structure and ground state.", "r²SCAN makes azides too stable beside N₂. So an azide can seem stable though the real one would release energy by giving off N₂.", "The gap in r²SCAN+rVV10 is typically 20 to 30% too narrow, by our tests."], "structure": {"cell": {"a": 7.874, "b": 8.635, "c": 9.943, "alpha": 76.7, "beta": 73.88, "gamma": 82.66}, "sites": [["Cd", "2i", 0.2061, 0.3725, 0.469], ["C", "2i", 0.0326, 0.1047, 0.3708], ["C", "2i", 0.0871, 0.1962, 0.1014], ["C", "2i", 0.0951, 0.2191, 0.2337], ["C", "2i", 0.1069, -0.0018, 0.5879], ["C", "2i", 0.1613, 0.3052, 0.9789], ["C", "2i", 0.2493, 0.4444, 0.1268], ["C", "2i", 0.2441, 0.4317, 0.9915], ["C", "2i", 0.2418, 0.007, 0.6643], ["C", "2i", 0.2983, 0.8764, 0.7567], ["C", "2i", 0.4475, 0.1605, 0.6871], ["C", "2i", 0.4317, 0.8921, 0.818], ["C", "2i", 0.4915, 0.9633, 0.2172], ["N", "2i", 0.0811, 0.6422, 0.3884], ["N", "2i", 0.1066, 0.7282, 0.2734], ["N", "2i", 0.1306, 0.0985, 0.4617], ["N", "2i", 0.1328, 0.8131, 0.1619], ["N", "2i", 0.1765, 0.3415, 0.2446], ["N", "2i", 0.2357, 0.5277, 0.6402], ["N", "2i", 0.3168, 0.1474, 0.6299], ["N", "2i", 0.3786, 0.5441, 0.646], ["N", "2i", 0.4821, 0.4414, 0.3379], ["H", "2i", 0.0281, 0.0935, 0.0936], ["H", "2i", 0.1537, 0.291, 0.8754], ["H", "2i", 0.2388, 0.7643, 0.779], ["H", "2i", 0.3165, 0.5384, 0.1419], ["H", "2i", 0.307, 0.5176, 0.8991], ["H", "2i", 0.3858, 0.945, 0.1732], ["H", "2i", 0.4756, 0.7919, 0.8913], ["H", "2i", 0.5062, 0.2746, 0.6557]], "relaxed_in": "r²SCAN+rVV10", "starting_structure": "a measured one from the Crystallography Open Database"}, "values": {"mean_charges_e": {"Cd": 1.34, "C": 0.28, "N": -0.6, "H": 0.09}, "charges_of_unlike_sites_e": {"C1": 0.6, "C2": -0.01, "C3": 0.55, "C4": 0.6, "C5": -0.02, "C6": 0.56, "C7": -0.03, "C8": 0.54, "C9": 0.0, "C10": 0.55, "C11": 0.0, "C12": -0.02, "N1": -0.36, "N2": -0.24, "N3": -1.29, "N4": -0.14, "N5": -1.3, "N6": -0.21, "N7": -1.3, "N8": -0.25, "N9": -0.31}, "mean_basin_volumes_Å3": {"Cd": 14.5, "C": 10.3, "N": 14.0, "H": 6.0}}, "ground_state": {"method": "r²SCAN+rVV10", "program": "our DFT code", "energy_above_hull_meV_per_atom": 294, "magnetic_order": "none"}, "notes_on_the_results": {"notes": ["The remaining notes are on the crystal's structure and ground state.", "Its volume ends 6% smaller than in the measured structure from which it began. The calculation leaves out thermal and zero-point expansion."]}, "run_times": {"this_property": ["Our DFT code, r²SCAN+rVV10 single point with Bader charges (60 atoms, 75 k-points): 42 s on 16 vCPUs (AMD EPYC)."]}}